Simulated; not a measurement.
{"fragment": "CH3CH", "formula": "C2H4", "face": "RhAl(110)", "about": "Part of a network of reactions for the thermal atomic layer deposition of RhAl on itself. The slab was cut from the crystal at rev-vdW-DF2's lattice (a = 2.990 Å), and is 6.4 Å thick, with its lowest 50% of atoms held and Al and Rh outermost. In rev-vdW-DF2 it had the lowest surface energy of 8 endings of 5 low-index faces that aren't polar, each in its smallest cell, at chemical potentials midway between those of the film's equilibria with its two neighbouring solids. In rev-vdW-DF2's tests of this slab with Cl, CO and an adatom, a finer k-mesh than the energies' moved an energy of adsorption by up to 0.04 eV (2.3%), a wider cell (where the site was the same) by 0.009 eV (0.5%), and more held layers by 0.06 eV (3.7%), where the percentages are of those energies' mean size.", "method": "Plane-wave PAW DFT. rev-vdW-DF2 made the structures and vibrations, from starts that learned potentials proposed, and r²SCAN+rVV10, optB88-vdW and RPBE are single points on those structures. optB88-vdW is close kin to rev-vdW-DF2, so their agreement shows little, and RPBE has no dispersion, so it binds large fragments too weakly. A star marks what is adsorbed. Each fragment is alone in its cell on a clean face, where a film that grows is crowded and rough. Energies are electronic, with no zero-point energy unless they say so. The slab is Al32Rh32, with its lowest 32 atoms held, in a cell of 1.01 nm² by 22.5 Å, with a dipole correction. Its k-mesh is 2×2 shifted for structures and 3×3 for energies, which are extrapolated from a Gaussian smearing of 0.2 eV. Each energy had a search for lower electronic states. rev-vdW-DF2's also tested for a magnet, and the other methods have spin only where it found one. Free molecules and solids were relaxed in rev-vdW-DF2 too, in cells and meshes of their own, and each method has one cutoff for them and the slab. Atoms count as bonded within 1.22 times the sum of their covalent radii plus 0.1 Å, and hollows of different stacking aren't told apart. Wavenumbers are with the slab held still, so by the reduced mass the stretch of a bond to one of its atoms is too low, by up to about half where that atom is much the lighter.", "search": "The learned potential PET-MAD relaxed 40 starts, which were made by docking it at random sites. It then tried 16 changes to the lowest. Another learned potential relaxed 96 more starts. DFT relaxed 5 of the proposed structures.", "known_errors": ["Against 9 binding energies of H, O and small molecules on Ru, Rh and Ir, derived from measurements, the mean absolute error was 0.33 eV (29% of the mean size) in rev-vdW-DF2, 0.49 (43%) in r²SCAN+rVV10, 0.33 (29%) in optB88-vdW and 0.29 (25%) in RPBE. In rev-vdW-DF2, all of them were too strong. RPBE's error is mostly that of NH₃ and two alkanes, which it binds too weakly or not at all. In rev-vdW-DF2, 7 differences between them of over 0.2 eV (0.61 on average) were 25% off, and 100% had the right sign. So rev-vdW-DF2 missed our pass mark (0.2 eV and 25%, with differences under 50% off and 85% right in sign). Trends between faces are barely tested. No measured case had a halogen, a precursor or a large ligand, or was on Mo or a compound.", "A random 75 early fragments were searched again, about three times as hard and from another seed. In rev-vdW-DF2 that found a state over 0.1 eV lower (3% of a mean formation energy) in 6 of them, by at most 0.8 eV. The larger ones among them had had about 50 to 65 starts on PET-MAD, where later ones have 112."], "first_starts_that_became_something_else_on_PET-MAD": {"C2H2* + 2 H*": 1}, "formation_energy_eV": {"reaction": "2 CH4(g) → CH3CH* + 2 H2(g)", "rev-vdW-DF2": 1.85, "r²SCAN+rVV10": 2.0, "optB88-vdW": 1.9, "RPBE": 2.56, "range": "0.71 eV, 34% of their mean size (0.15 eV without RPBE)", "signs": "agree"}, "in_rev-vdW-DF2": {"bonded": "C to 1 Al and 2 Rh; H to 1 Al", "bonds_to_the_slab_Å": {"C1–Rh(s)": [2.16, 2.16], "C1–Al(s)": [2.19], "H2–Al(s)": [1.94]}, "own_bonds_Å": {"C1–H2": 1.14, "C1–C3": 1.52, "C3–H4": 1.1, "C3–H5": 1.1, "C3–H6": 1.1}, "bader_charge_e": -0.52, "bader_charges_e": {"C1": -0.5, "H2": -0.1, "C3": 0.05, "H4": 0.02, "H5": 0.02, "H6": -0.01}, "work_function_eV": {"clean": 5.05, "with_it": 4.7}, "d_band_centre_of_the_bonded_atoms_when_clean_eV": -1.61, "largest_move_of_a_slab_atom_Å": 0.15, "wavenumbers_cm-1": "120 129 193 267 279 425 731 950 966 1021 1338 1399 1407 1422 2534 2902 2950 2997", "poses_and_their_eV_above_it_on_the_structures_mesh": [["C to 1 Al and 2 Rh; H to 1 Al", 0.0], ["C to 1 Al and 2 Rh", 0.14], ["C to 2 Al and 1 Rh", 0.28], ["C to 1 Rh", 0.39]], "structure_Å": "C1 0.00 0.00 1.44; H2 0.88 -0.62 1.81; C3 -0.62 0.44 2.75; H4 0.11 1.02 3.34; H5 -0.92 -0.43 3.35; H6 -1.51 1.07 2.60; Al(s) 1.31 -0.93 -0.05; Rh(s) 0.30 1.50 -0.08; Rh(s) -1.32 -0.78 -0.08"}, "run_times": ["a search for a fragment's poses with the learned potential PET-MAD (70 atoms): 110 s on 16 vCPUs (AMD EPYC).", "relaxations with a learned potential, and not DFT (70 atoms): 11 s on one shared H100.", "rev-vdW-DF2 relaxation of a slab, 6 runs (64 to 70 atoms): 21 to 174 s each on 16 vCPUs (AMD EPYC, Intel Xeon).", "rev-vdW-DF2 single point on a slab, with a search for lower electronic states, 3 runs (64 to 70 atoms): 12 to 251 s each on 16 vCPUs (AMD EPYC, Intel Xeon).", "r²SCAN+rVV10 single point on a slab, with a search for lower electronic states, 2 runs (64 to 70 atoms): 55 to 106 s each on 16 vCPUs (AMD EPYC, Intel Xeon).", "optB88-vdW single point on a slab, with a search for lower electronic states, 2 runs (64 to 70 atoms): 19 to 31 s each on 16 vCPUs (AMD EPYC).", "RPBE single point on a slab, with a search for lower electronic states, 2 runs (64 to 70 atoms): 16 to 40 s each on 16 vCPUs (AMD EPYC, Intel Xeon).", "rev-vdW-DF2 force constants of an adsorbate by finite differences in the DFT code (70 atoms): 702 s on 16 vCPUs (Intel Xeon)."]}